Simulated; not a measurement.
{"formula": "Tl2MnSiS4", "space_group": "P-1", "property": "refractive index and optical absorption", "method": {"name": "r²SCAN+rVV10 by independent particles, moved to HSE06's gap, without excitons, local fields, phonons or spin–orbit coupling", "program": "dft", "known_error": "We have no test on magnets, and in our tests on 54 other crystals with direct gaps over 1.2 eV, it missed the refractive index measured below the gap by 3% on average."}, "notes": ["In a magnet one shift for all transitions is crude, and those within an ion's own shell, which colour many such crystals, are missing. If p, d or f levels of Tl form a band edge, spin–orbit coupling mixes them, which can brighten a weak or forbidden transition, though not one that parity forbids, and can shrink the spread between polarisations.", "The onsets share the error of HSE06's gap. In our tests on 44 magnetic insulators of 3d metals, HSE06 missed the measured gap, mostly an edge of absorption, by 0.7 eV on average, and was usually too wide.", "The remaining notes are on the crystal's structure and ground state.", "Without a U, the gap in r²SCAN+rVV10 of a compound with moments on an open d shell can be several times too narrow.", "With spin–orbit coupling a gap in r²SCAN+rVV10 is usually too narrow, so it needn't be nearer the real one than the gap without.", "r²SCAN+rVV10 can choose the wrong magnetic order, or give one to a crystal that really has none."], "caution": "Some of these results are doubtful; see the notes after them.", "values": {"refractive_index_at_long_wavelengths": 2.44, "electronic_permittivity": 5.97, "refractive_index_at_589_nm": 2.61, "refractive_index_at_589_nm_by_polarisation": {"nearly perpendicular to the ac plane": 2.56, "at 3° from a": 2.62, "nearly perpendicular to the ab plane": 2.64}, "birefringence_at_long_wavelengths": 0.07, "birefringence_at_589_nm": 0.086, "abbe_number": 11, "onset_of_direct_absorption_at_1_per_μm_eV": 2.99, "onset_above_band_gap_eV": 0.11, "onset_of_direct_absorption_at_10_per_μm_eV": 3.35, "direct_absorption_at_589_nm_per_μm": 0, "efficiency_of_an_ideal_solar_cell_0.5_μm_thick_by_direct_absorption_percent": 4.8}, "structure": {"cell": {"a": 5.916, "b": 7.028, "c": 11.106, "alpha": 77.24, "beta": 74.56, "gamma": 65.11}, "sites": [["Tl", "2i", 0.0832, 0.2125, 0.3935], ["Tl", "2i", 0.3109, 0.7121, 0.8937], ["Mn", "2i", 0.4266, 0.249, 0.7497], ["Si", "2i", 0.0744, 0.7504, 0.25], ["S", "2i", 0.006, 0.5531, 0.1548], ["S", "2i", 0.2581, 0.9383, 0.1197], ["S", "2i", 0.2861, 0.0518, 0.6545], ["S", "2i", 0.316, 0.5623, 0.3802]], "relaxed_in": "r²SCAN+rVV10", "starting_structure": "a calculated one from the Alexandria database"}, "ground_state": {"method": "r²SCAN+rVV10", "program": "dft", "energy_above_hull_meV_per_atom": 25, "magnetic_order": "antiferromagnetic"}, "notes_on_the_results": {"notes": ["Every transition is moved up by 0.70 eV, which makes the least direct gap 2.90 eV, as in HSE06. The band gap in HSE06 is 2.88 eV, and without phonons nothing is absorbed between the two.", "The transition across r²SCAN+rVV10's least direct gap is weak: its Kane energy 2|p|²/m is 0.28 eV, as a mean over polarisations. The first transition at that point whose mean Kane energy is 1 eV or more lies 0.94 eV higher.", "Some polarisation reaches 1 per μm at 2.92 eV, and at 3.07 eV all of them do, a spread of 0.15 eV. The first polarisation lies at 43° from b and the last at 4° from a, 90° apart.", "Up to 10 eV, the mean ε₂, smoothed by 0.1 eV, has a peak of 7.9 at 5.5 eV.", "The mean indices, the absorption, its onsets and the efficiency are from n and k averaged over the three principal polarisations, whose permittivities are the eigenvalues of the complex tensor. The electronic permittivity is the mean of those eigenvalues in the static limit, and so needn't be the mean index squared.", "Sunlight (AM1.5G) offers 2.6 mA/cm² above the band gap of 2.88 eV, of which a film 500 nm thick on a mirror, with no reflection at its front, absorbs 2.1. With only the radiative loss of a perfect absorber with that gap, a film's efficiency would be 4.8%.", "Spin–orbit coupling, which is left out, narrows the band gap by an estimated 0.27 eV, and may move the onsets by as much. The Abbe number would be lower, with the edge so near to blue light.", "The remaining notes are on the crystal's structure and ground state.", "The crystal's structure is within 0.1 Å of space group C2/c.", "The crystal's relaxation began in space group Fddd with 16 atoms in the primitive cell, and didn't keep that symmetry.", "The ground state's band edges weren't searched for again with spin–orbit coupling, so its gap with that may be too wide."]}, "run_times": {"this_property": ["HSE06 single point with band energies (32 atoms, 12 k-points, bands at 10 k-points, spin-polarised): 5.2 min on 32 vCPUs (Intel Xeon).", "PBEsol+U single point (32 atoms, 4 k-points, spin-polarised): 19 s on 4 vCPUs (Intel Xeon).", "PBEsol+U single point (32 atoms, 4 k-points, spin-polarised): 9 s on 16 vCPUs (Intel Xeon).", "HSE06 single point with band energies, 2 runs (32 atoms, 12 k-points, bands at 10 k-points, spin-polarised): 16 to 36 min each on 32 vCPUs (Intel Xeon).", "PBEsol+U search for the lowest filling of the orbitals (32 atoms, 4 k-points, spin-polarised, light settings): 20 s on 4 vCPUs (Intel Xeon).", "r²SCAN+rVV10 single point with independent-particle optics, 2 runs (32 atoms, 60 k-points, spin-polarised): 3.4 min (1 k-point for the optics, 76 empty bands) and 71 min (165 empty bands, k·p interpolation between the k-points) on 16 vCPUs (Intel Xeon).", "Together these used 51 vCPU-hours."]}}